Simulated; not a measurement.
{"film": "amorphous In–Sc oxide (In:Sc = 5:1)", "defect": "one added H", "series": "Added H atoms in amorphous In–Sc oxide (In:Sc = 5:1), from site to site", "method": "Plane-wave PAW DFT in our DFT code, at the one k-point (¼, ¼, ¼) and at the film's own fixed lattice. r²SCAN found the structures, with the middle of a smooth cutoff at 330 eV in the searches and then at 540 eV. HSE06, DD-PBE0 and HISS are single points at those structures, at 510 eV. DD-PBE0 has 1/ε∞ = 0.246 of exact exchange, by the film's calculated ε∞, and HISS is a double range-separated hybrid. An even number of electrons was relaxed without spin, and then tested for a lower magnetic state in r²SCAN, but in the hybrids only at saddles with a narrow gap. \"HSE06, relaxed\" is no single point, but has each structure converged again in HSE06. At each charge DFT relaxed starting structures about the site, and for a full shell that stayed there a learned potential proposed more. The lowest form at the site was taken, which needn't be the lowest in the cell. Where hops were searched, it then settled, step by step, into any lower minimum that it reaches with its electrons kept, either over less than 0.2 eV or, if that minimum is no hop away, by a way no higher than its lowest hop. Values are for the settled form unless they say otherwise. H was searched throughout one sphere, of radius 3.5 Å about an O, so its forms lie at different places. At +1 it's a hydroxyl. At −1 it was searched as H⁻ on metal, and separately as a hydroxyl beside two electrons that metals trap within 4.2 Å of the H, and a level takes the lower of those in each method unless it says otherwise. That second search mostly began by drawing two metals together as the O between them made way, or by making room for a lone pair on any Sn, Sb or Ge. It had no learned potential, hops or settling, so how fast its form arises is unknown, and charge 0 wasn't started from it. A hop moves an O or H by over 1.5 Å to another site, or changes what an H is bonded to. It keeps any trapped electrons at every minimum and saddle on its way, and in r²SCAN has a barrier back of at least 0.15 eV. Its barrier is r²SCAN's highest saddle over the start, with no zero-point energy or correction for images. Where it has several, those within 0.1 eV of that one were tested too, and some lower ones, as where its prefactor is large. Its rate adds the waiting time over any of them that lengthens the wait by a quarter or more in some method. An untested one may still be the slowest. A rate is along that one way, and counts no time in any minimum but the start. A hop's end may fall further. A single hop may be undone, so these aren't the activation energies of diffusion. Climbing-image nudged elastic bands (NEBs) ran towards the likeliest neighbouring minima. A saddle was sought at each hump, and any that converged was relaxed down both sides, until saddles, or NEBs with no hump, joined the two ends, or a few rounds had run. The lowest hops found are given, with each sort of end in turn. Rates are from harmonic transition-state theory with quantum modes and no thermal expansion, times Skodje and Truhlar's tunnelling factor for a parabolic barrier. A prefactor is one saddle's rate divided by exp(−barrier/kT), so it includes the zero-point energy, which the barrier leaves out. Every method's rate has r²SCAN's prefactor, in which any other mode within 15 cm⁻¹ of zero counts as 15. The modes are the whole cell's, at the lower cutoff. Structures and charges are r²SCAN's. A metal counts as bonded to O and to H within 2.65 and 2.45 Å for In and 2.7 and 2.5 Å for Sc. A bond to O is broken or made if it passes that by 0.15 Å on both sides. Coordinates are in Å from the O, the vacant site, the H or the middle of two H.", "film's_making": "The film is modelled by 6 cubic and periodic cells of 150 atoms, with no surface and no hydrogen of their own. They're fully oxidised (In at +3, Sc at +3), so no cation dopes them, and they have no carriers. A learned potential cooled each from a melt, at 30 K/ps from 1,900 to 700 K, at no pressure. Its cations began mixed at random, and cells so small can't show whether they would separate. 2 more of this film's cells were dropped for beginning to crystallise. r²SCAN relaxed the cells to zero pressure, though a cube keeps a shear stress, mostly of 1 to 2 GPa, and aged them: it put a vacancy (neutral, and +2) or a proton at each O, or a hydride beside each metal atom, relaxed, undid that and relaxed again, and kept forms that were over 0.04 eV lower with no O–O or metal–metal bond. A wider search can still find lower ones. A sputtered or ALD film isn't made so, and its structure may differ.", "known_errors": "A random sample of defects was repeated, across some tens of amorphous oxides of In or Sn with various other cations. At the same structures, 55 r²SCAN barriers differed in VASP by 0.04 eV (root mean square; 5% of their mean). Against the RPA at the same structures, 227 barriers differed by 14% of their mean in r²SCAN, 8% in HSE06, 7% in DD-PBE0 and 18% in HISS (root mean squares). On average r²SCAN's were 7% lower, and HISS's 7% higher. The following tests are of the same methods in amorphous In–Ga–Zn oxides, and not in this film. At 34 sites r²SCAN's search was repeated with twice the effort and another seed. Of their 50 lowest barriers, 37 stayed within 0.05 eV. The rest moved by a median of 24%, and three several-fold, mostly as the defect began in another form. At the full cutoff and with opposite finite differences, 12 hops' r²SCAN prefactors moved by 0.08 of a decade (root mean square; 20%), but the harmonic approximation itself wasn't tested. Converged again in cells eight times as large, in r²SCAN at the lower cutoff, 61 barriers moved by 0.10 eV (root mean square; 12% of their mean), and most where the defect rearranges the film widely. Nine more had saddles whose filled level lay over r²SCAN's conduction edge or within 0.3 eV of it, and at least four of those ionised. Even with their electrons kept at the defect, the nine fell by 25% on average (17% in HSE06 at those structures), and two by over 75%. ", "lab_check": "Nothing that this method gives for defects in this film has been checked against measurements. Against six measured amorphous oxides with Sn or Mg, HSE06's gaps were on average 31% too narrow, and HISS's and DD-PBE0's 12 and 15% off (root mean squares). What follows is of the same method in oxides of In, Ga and Zn alone. We found no measurement of single hops in a film, or of H⁻'s, so only H⁺'s long-range diffusion was tested. For H⁺ in crystalline In₂O₃, HSE06's diffusivity at 450 °C was 6 times the measured one, within our bar of 30 times, but its activation energy was 44% (0.21 eV) too high, which misses our bar of 25%. In amorphous InGaZnO₄, HSE06's diffusivity (a geometric mean of eight cells) was off from four measured ones by a factor of 12 (from the logarithms' root mean square), within the bar of 30, being about 12 times too low at 100 °C and 19 times too high at 400. Its activation energy was 54% (0.44 eV) over the slope through those four, which misses the bar of 25%, and the other methods' were 46 to 68% over. The search was widened after the first comparison, in which HSE06 had a factor of 14 and 61%. The four are from one study, by way of a later paper's figure, of films rich in H whose ratio we took to be 1:1:1, and don't lie on one line: deuterium's slope up to 200 °C is 0.89 eV, and H's from 300 °C is 1.29. In crystalline ZnO, where we set no bar as measured slopes disagree, HSE06's diffusivity at 300 °C was about 85 times two measured ones, which traps may lower. Models of films' anneals and transistors' drift that were built on like calculations have missed their tests against measurements.", "cell": {"atoms": "In50 Sc10 O90", "side_Å": 12.54, "film's_density_g/cm³": 6.45}, "site": "cell 3, site 87, an O that was chosen at random, apart from its cell's others", "charges": [{"charge": "+1", "start": {"hydrogen_is": "a hydroxyl", "hydrogen": [{"nearest_O_Å": 1.014, "next_O_Å": 1.56, "between_those_O_Å": 2.57, "nearest_O's_metals": "In at 2.17 Å (6 O), In at 2.18 Å (5 O), In at 2.43 Å (6 O)", "Bader_charge_e": 0.62}]}, "search": "12 relaxations at neighbouring places, 25 NEBs and 25 saddles", "hops": [{"hop": "the proton moves to another O", "saddles_on_the_way": 1, "H_moves_Å": [1.83], "film's_change": {"furthest_move": "O by 0.69 Å", "move_over_0.5_Å": "3 O and 1 In", "bonds_broken": "3 In–O and 1 Sc–O", "bonds_made": "2 In–O and 1 Sc–O"}, "saddle": {"its_unstable_mode_moves_most": "H", "hydrogen": [{"nearest_O_Å": 1.196, "next_O_Å": 1.26, "between_those_O_Å": 2.39, "nearest_O's_metals": "In at 2.15 Å (5 O), In at 2.22 Å (6 O), In at 2.44 Å (6 O)", "Bader_charge_e": 0.59}], "atoms_within_3.5_Å_of_the_moving_H_xyz": "H 0.00 0.00 0.00; O -0.53 0.17 1.06; O -0.01 -0.29 -1.23; In -1.99 0.48 -0.58; In -0.40 -2.26 0.87; O 2.05 1.50 -0.07; In 1.07 1.40 -1.97; In 2.57 0.02 1.27; O -2.30 -1.75 -0.05; O 1.39 -1.48 2.07; O -1.12 2.13 -1.79; O 0.38 -3.05 -0.99; In -1.64 1.21 2.58; In 0.91 -1.77 -2.64; O -2.91 1.70 0.85", "imaginary_wavenumber_cm⁻¹": 1135}, "end": {"hydrogen_is": "a hydroxyl", "hydrogen": [{"nearest_O_Å": 0.969, "next_O_Å": 2.14, "between_those_O_Å": 2.73, "nearest_O's_metals": "In at 2.22 Å (6 O), In at 2.22 Å (6 O), In at 2.25 Å (6 O)", "Bader_charge_e": 0.56}]}, "end_over_the_start_eV": {"r²SCAN": 0.62, "HSE06": 0.62, "DD-PBE0": 0.62, "HISS": 0.61, "HSE06, relaxed": 0.62}, "barrier_eV": {"r²SCAN": 1.04, "HSE06": 1.07, "DD-PBE0": 1.07, "HISS": 1.14, "HSE06, relaxed": 1.06}, "barrier's_range_across_methods": {"eV": 0.1, "percent_of_their_mean": 9}, "zero-point_change_eV": -0.11, "rates": {"100 °C": {"prefactor_THz": 290.0, "log10_of_the_rate_per_second": {"r²SCAN": 0.4, "HSE06": 0.1, "DD-PBE0": 0.0, "HISS": -0.9, "HSE06, relaxed": 0.1}, "range_in_decades": 1.3, "H's_rate_over_D's": 5.1}, "250 °C": {"prefactor_THz": 77.0, "log10_of_the_rate_per_second": {"r²SCAN": 3.9, "HSE06": 3.6, "DD-PBE0": 3.6, "HISS": 2.9, "HSE06, relaxed": 3.7}, "range_in_decades": 0.9, "H's_rate_over_D's": 2.9}, "400 °C": {"prefactor_THz": 42.0, "log10_of_the_rate_per_second": {"r²SCAN": 5.8, "HSE06": 5.6, "DD-PBE0": 5.6, "HISS": 5.1, "HSE06, relaxed": 5.7}, "range_in_decades": 0.7, "H's_rate_over_D's": 2.2}}}, {"hop": "the proton moves to another O", "saddles_on_the_way": 1, "H_moves_Å": [3.01], "film's_change": {"furthest_move": "O by 1.15 Å", "move_over_0.5_Å": "2 O", "bonds_broken": "2 In–O", "bonds_made": "1 Sc–O"}, "saddle": {"its_unstable_mode_moves_most": "H", "hydrogen": [{"nearest_O_Å": 0.976, "next_O_Å": 2.23, "between_those_O_Å": 2.8, "nearest_O's_metals": "In at 2.15 Å (5 O), In at 2.30 Å (6 O), Sc at 2.39 Å (6 O)", "Bader_charge_e": 0.57}], "atoms_within_3.5_Å_of_the_moving_H_xyz": "H 0.00 0.00 0.00; O 0.35 0.85 0.33; In -0.22 1.10 -1.88; O 0.80 -0.68 -1.97; In 1.05 -0.33 1.99; O -1.84 -0.27 -1.48; O -2.24 -0.18 1.62; O 1.82 -2.06 0.83; In -0.78 -2.05 -2.22; Sc 2.44 2.01 0.16; O -0.21 -1.80 2.64; O 3.32 0.21 -0.10; O 1.15 1.64 2.80; In -3.44 0.21 -0.06; In -2.03 -2.43 1.42; O -1.27 -3.20 -0.48", "imaginary_wavenumber_cm⁻¹": 486}, "end": {"hydrogen_is": "a hydroxyl", "hydrogen": [{"nearest_O_Å": 1.014, "next_O_Å": 1.63, "between_those_O_Å": 2.51, "nearest_O's_metals": "In at 2.09 Å (5 O), Sc at 2.19 Å (6 O), In at 2.23 Å (5 O)", "Bader_charge_e": 0.61}]}, "end_over_the_start_eV": {"r²SCAN": 0.82, "HSE06": 0.83, "DD-PBE0": 0.83, "HISS": 0.85, "HSE06, relaxed": 0.82}, "barrier_eV": {"r²SCAN": 1.25, "HSE06": 1.32, "DD-PBE0": 1.31, "HISS": 1.36, "HSE06, relaxed": 1.31}, "barrier's_range_across_methods": {"eV": 0.1, "percent_of_their_mean": 8}, "zero-point_change_eV": -0.03, "rates": {"100 °C": {"prefactor_THz": 50.0, "log10_of_the_rate_per_second": {"r²SCAN": -3.2, "HSE06": -4.1, "DD-PBE0": -4.1, "HISS": -4.6, "HSE06, relaxed": -4.1}, "range_in_decades": 1.4, "H's_rate_over_D's": 1.2}, "250 °C": {"prefactor_THz": 53.0, "log10_of_the_rate_per_second": {"r²SCAN": 1.6, "HSE06": 1.0, "DD-PBE0": 1.1, "HISS": 0.7, "HSE06, relaxed": 1.1}, "range_in_decades": 1.0, "H's_rate_over_D's": 1.2}, "400 °C": {"prefactor_THz": 58.0, "log10_of_the_rate_per_second": {"r²SCAN": 4.4, "HSE06": 3.9, "DD-PBE0": 3.9, "HISS": 3.6, "HSE06, relaxed": 3.9}, "range_in_decades": 0.8, "H's_rate_over_D's": 1.2}}}, {"hop": "the proton moves to another O", "saddles_on_the_way": 2, "H_moves_Å": [3.2], "film's_change": {"furthest_move": "O by 0.64 Å", "move_over_0.5_Å": "1 O", "bonds_broken": "4 In–O", "bonds_made": "1 Sc–O"}, "saddle": {"its_unstable_mode_moves_most": "H", "hydrogen": [{"nearest_O_Å": 1.215, "next_O_Å": 1.27, "between_those_O_Å": 2.42, "nearest_O's_metals": "In at 2.15 Å (6 O), In at 2.16 Å (5 O), In at 2.60 Å (5 O)", "Bader_charge_e": 0.59}], "atoms_within_3.5_Å_of_the_moving_H_xyz": "H 0.00 0.00 0.00; O -0.02 0.30 1.18; O -0.49 -0.16 -1.16; In -1.83 0.96 0.20; O 1.58 -1.80 -0.34; In 0.73 -1.65 1.69; O -0.80 -2.73 0.54; In -0.22 -2.52 -1.51; In 2.77 -0.31 -1.15; O -2.84 -0.30 1.58; O 0.91 3.03 0.93; In -1.66 0.16 -2.95; In 2.21 1.73 1.96; O 2.25 -0.36 2.55; O 3.05 1.63 -0.05", "imaginary_wavenumber_cm⁻¹": 1218}, "end": {"hydrogen_is": "a hydroxyl", "hydrogen": [{"nearest_O_Å": 1.01, "next_O_Å": 1.6, "between_those_O_Å": 2.59, "nearest_O's_metals": "In at 2.14 Å (5 O), In at 2.19 Å (6 O), In at 2.21 Å (5 O)", "Bader_charge_e": 0.62}]}, "end_over_the_start_eV": {"r²SCAN": 0.36, "HSE06": 0.33, "DD-PBE0": 0.33, "HISS": 0.29, "HSE06, relaxed": 0.3}, "barrier_eV": {"r²SCAN": 1.28, "HSE06": 1.27, "DD-PBE0": 1.28, "HISS": 1.32, "HSE06, relaxed": 1.26}, "barrier's_range_across_methods": {"eV": 0.06, "percent_of_their_mean": 4}, "zero-point_change_eV": -0.11, "rates": {"100 °C": {"prefactor_THz": 1800.0, "log10_of_the_rate_per_second": {"r²SCAN": -2.1, "HSE06": -1.9, "DD-PBE0": -2.0, "HISS": -2.5, "HSE06, relaxed": -1.8}, "range_in_decades": 0.8, "H's_rate_over_D's": 5.9}, "250 °C": {"prefactor_THz": 420.0, "log10_of_the_rate_per_second": {"r²SCAN": 2.3, "HSE06": 2.4, "DD-PBE0": 2.3, "HISS": 1.9, "HSE06, relaxed": 2.5}, "range_in_decades": 0.5, "H's_rate_over_D's": 3.0}, "400 °C": {"prefactor_THz": 230.0, "log10_of_the_rate_per_second": {"r²SCAN": 4.8, "HSE06": 4.8, "DD-PBE0": 4.8, "HISS": 4.5, "HSE06, relaxed": 4.9}, "range_in_decades": 0.4, "H's_rate_over_D's": 2.3}}}]}, {"charge": "−1", "start": {"hydrogen_is": "H on metal", "hydrogen": [{"nearest_O_Å": 2.452, "its_metals": "In at 1.88 Å (5 O), In at 1.96 Å (5 O)", "Bader_charge_e": -0.46}]}, "search": "43 relaxations at neighbouring places, 16 NEBs and 25 saddles", "ionising": "It can give electrons to the conduction band, as it becomes a hydroxyl. In r²SCAN the lowest such way found has its top 0.77 eV over the start. That is only an upper bound, and has no rate, since the band lies well over its true edge at this k-point.", "hops": [{"hop": "H moves among the metals", "saddles_on_the_way": 1, "H_moves_Å": [2.12], "film's_change": {"furthest_move": "O by 1.16 Å", "move_over_0.5_Å": "2 O", "bonds_broken": "1 In–O", "bonds_made": "2 In–O"}, "saddle": {"its_unstable_mode_moves_most": "H", "hydrogen": [{"nearest_O_Å": 2.229, "its_metals": "In at 1.79 Å (5 O), In at 2.09 Å (5 O)", "Bader_charge_e": -0.41}], "atoms_within_3.5_Å_of_the_moving_H_xyz": "H 0.00 0.00 0.00; In -0.22 -1.73 0.39; In -1.36 1.33 -0.86; O -0.02 2.09 0.76; O -0.04 0.67 -2.42; O -2.17 -1.32 -0.42; O 1.66 -0.80 1.82; In 2.62 0.71 0.86; O 0.59 -2.36 -1.54; O -0.78 -1.70 2.53; O 2.37 2.05 -0.65; In -1.42 2.07 2.28", "imaginary_wavenumber_cm⁻¹": 108}, "end": {"hydrogen_is": "H on metal", "hydrogen": [{"nearest_O_Å": 2.544, "its_metals": "In at 1.78 Å (4 O), In at 2.09 Å (5 O)", "Bader_charge_e": -0.42}]}, "end_over_the_start_eV": {"r²SCAN": 0.02, "HSE06": 0.04, "DD-PBE0": 0.03, "HISS": 0.07, "HSE06, relaxed": 0.03}, "barrier_eV": {"r²SCAN": 0.26, "HSE06": 0.24, "DD-PBE0": 0.24, "HISS": 0.27, "HSE06, relaxed": 0.24}, "barrier's_range_across_methods": {"eV": 0.02, "percent_of_their_mean": 10}, "zero-point_change_eV": 0.0, "rates": {"100 °C": {"prefactor_THz": 4.7, "log10_of_the_rate_per_second": {"r²SCAN": 9.2, "HSE06": 9.4, "DD-PBE0": 9.4, "HISS": 9.1, "HSE06, relaxed": 9.4}, "range_in_decades": 0.3, "H's_rate_over_D's": 1.0}, "250 °C": {"prefactor_THz": 5.0, "log10_of_the_rate_per_second": {"r²SCAN": 10.2, "HSE06": 10.4, "DD-PBE0": 10.4, "HISS": 10.1, "HSE06, relaxed": 10.4}, "range_in_decades": 0.2, "H's_rate_over_D's": 1.0}, "400 °C": {"prefactor_THz": 5.2, "log10_of_the_rate_per_second": {"r²SCAN": 10.8, "HSE06": 10.9, "DD-PBE0": 10.9, "HISS": 10.7, "HSE06, relaxed": 10.9}, "range_in_decades": 0.2, "H's_rate_over_D's": 1.0}}}]}], "note_on_the_runs": "A run of rough relaxations has up to four, with the time of all and the steps of the longest.", "run_times": ["rough r²SCAN relaxations of a search, in our DFT code, 15 runs (151 atoms): 148 to 649 s each on 4 vCPUs (AMD EPYC, Intel Xeon).", "rough r²SCAN bands, with their saddles and descents, in our DFT code, 41 runs (151 atoms): 177 to 7,250 s each on 4 vCPUs (AMD EPYC, Intel Xeon).", "r²SCAN saddle search and single point, in our DFT code, 5 runs (151 atoms): 228 to 933 s each on 8 vCPUs (AMD EPYC, Intel Xeon).", "single points in HSE06, DD-PBE0, HISS, with the search for lower states, in our DFT code, 8 runs (151 atoms): 40 to 63 s each on one H100.", "HSE06 saddle search and single point, in our DFT code, 4 runs (151 atoms): 28 to 33 s each on one H100.", "r²SCAN relaxation and single point, in our DFT code, 4 runs (151 atoms): 209 to 245 s each on 8 vCPUs (AMD EPYC).", "HSE06 relaxation and single point, in our DFT code, 4 runs (151 atoms): 24 to 30 s each on one H100.", "the whole cell's rough r²SCAN force constants, by finite differences, in our DFT code, 6 runs (151 atoms): 162 to 193 s each on one H100."]}